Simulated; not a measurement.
{"formula": "Na3(CO3)F", "space_group": "R-3c", "property": "Bader charges", "method": {"name": "r²SCAN, with Bader's analysis of the density", "program": "our DFT code", "known_error": "In our tests on over 100 crystals, our DFT code's and VASP's mean charges of an element differed by 0.01 e in the median, and by about 0.3 e at most, in perchlorates, where our DFT code's match a calculation with all the electrons."}, "notes": ["A Bader charge is not an oxidation state: in a salt it's usually smaller, and in an alloy it also counts how the atoms share the space.", "Our own script averages the atoms' charges, and gives any maximum of the density on a bond between two like atoms of a non-metal or metalloid to those atoms.", "The remaining notes are on the crystal's structure and ground state.", "The gap in r²SCAN is typically 20 to 30% too narrow, by our tests."], "values": {"mean_charges_e": {"Na": 0.89, "C": 2.31, "O": -1.36, "F": -0.89}, "mean_basin_volumes_Å3": {"Na": 8.0, "C": 3.4, "O": 15.5, "F": 15.6}}, "structure": {"cell": {"a": 6.647, "c": 14.029}, "sites": [["Na", "18e", 0.4276, 0, 0.25], ["C", "6a", 0, 0, 0.25], ["O", "18e", 0.8057, 0, 0.25], ["F", "6b", 0, 0, 0]], "relaxed_in": "r²SCAN", "starting_structure": "a calculated one, made by putting other elements into a structure from the Materials Project or the Crystallography Open Database and relaxing it with the learned potential PET-OMat"}, "ground_state": {"method": "r²SCAN", "program": "our DFT code", "energy_above_hull_meV_per_atom": 7, "magnetic_order": "none"}, "run_times": {"this_property": ["Our DFT code, r²SCAN single point with Bader charges (16 atoms, 6×6×6 k-mesh): 25 s on 4 vCPUs (Intel Xeon)."]}}